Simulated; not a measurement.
{"formula": "LiYO2", "space_group": "P2_1/c", "property": "Seebeck coefficient against doping and temperature", "of": {"carriers": "holes"}, "method": {"name": "Boltzmann equation at a constant relaxation time, on r²SCAN's bands with spin–orbit coupling", "program": "The DFT code and BoltzTraP2 26.3.1", "known_error": "In our only tests with gaps over 1 eV in r²SCAN, on three oxides and TiCoSb, whose gaps reach 2.2 eV, it fell short of all 14 measured coefficients, typically by a third."}, "notes": ["BoltzTraP2 interpolated the bands from 438 k-points that symmetry leaves distinct, and misses further points near the edges by about 2 meV.", "Each mass is that of one parabolic band with as many holes and the same conductivity or Seebeck coefficient.", "While one sign of carrier conducts, the coefficient depends on how the relaxation time changes with energy, and not on its length. The second set of values has scattering in proportion to the density of states, which in doped crystals missed measurements by more, nearly always falling short, and sometimes had the wrong sign.", "Doping only moves the Fermi level in the static crystal's bands, which is crude at 10²¹ per cm³. Phonon drag and polarons are left out, and whether the crystal can be so doped or so heated isn't calculated.", "The remaining notes are on the crystal's structure and ground state.", "A real form can lie above another if it is made at high pressure or temperature. DFT can also misrank two forms, as r²SCAN puts rutile above anatase, and hcp Co above bcc.", "The gap in r²SCAN is typically 20 to 30% too narrow, by our tests."], "caution": "Some of these results are doubtful; see the notes after them.", "structure": {"cell": {"a": 6.2, "b": 6.099, "c": 6.31, "beta": 119.65}, "sites": [["Li", "4e", 0.203, 0.1596, 0.4259], ["Y", "4e", 0.2693, 0.6321, 0.5254], ["O", "4e", 0.0487, 0.6063, 0.7371], ["O", "4e", 0.4839, 0.1772, 0.1458]], "relaxed_in": "r²SCAN", "starting_structure": "a calculated one from the Materials Project"}, "values": {"net_doping_per_cm3": [1e+18, 1e+19, 1e+20, 1e+21], "seebeck_coefficient_microvolt_per_K": {"300 K": [747, 549, 354, 172], "600 K": [809, 610, 412, 213], "900 K": [836, 638, 439, 240]}, "seebeck_coefficient_with_scattering_by_density_of_states_microvolt_per_K": {"300 K": [645, 448, 257, 121], "600 K": [766, 567, 371, 185], "900 K": [807, 609, 411, 215]}, "seebeck_coefficient_by_axis_microvolt_per_K": {"best conducting": {"300 K": [741, 543, 349, 170], "600 K": [806, 608, 410, 211], "900 K": [833, 635, 436, 237]}, "second": {"300 K": [754, 556, 360, 175], "600 K": [809, 611, 412, 212], "900 K": [833, 634, 436, 236]}, "third": {"300 K": [732, 534, 338, 149], "600 K": [842, 644, 447, 260], "900 K": [915, 717, 520, 327]}}, "conductivity_over_relaxation_time_1e18_per_ohm_m_s": {"300 K": [0.015, 0.15, 1.5, 15], "600 K": [0.012, 0.12, 1.2, 12], "900 K": [0.0097, 0.097, 0.96, 9.1]}, "conductivity_over_relaxation_time_by_axis_1e18_per_ohm_m_s": {"best conducting": {"300 K": [0.024, 0.24, 2.4, 22], "600 K": [0.019, 0.19, 1.8, 18], "900 K": [0.014, 0.14, 1.4, 14]}, "second": {"300 K": [0.021, 0.21, 2.1, 21], "600 K": [0.017, 0.17, 1.7, 16], "900 K": [0.013, 0.13, 1.3, 13]}, "third": {"300 K": [0.0013, 0.013, 0.12, 1.1], "600 K": [0.001, 0.01, 0.1, 0.96], "900 K": [0.001, 0.011, 0.1, 1.0]}}, "fermi_level_below_the_valence_band_top_eV": {"300 K": [-0.15, -0.09, -0.03, 0.04], "600 K": [-0.37, -0.25, -0.13, 0.0], "900 K": [-0.61, -0.43, -0.25, -0.06]}, "conductivity_mass_in_electron_masses": {"300 K": [1.8, 1.8, 1.8, 1.9], "600 K": [2.3, 2.3, 2.3, 2.4], "900 K": [2.9, 2.9, 2.9, 3.1]}, "seebeck_mass_in_electron_masses": {"300 K": [7.1, 7.1, 7.2, 7.5], "600 K": [5.7, 5.7, 5.7, 5.4], "900 K": [4.7, 4.7, 4.7, 4.5]}, "highest_power_factor_over_relaxation_time_1e10_W_per_m_K2_s": {"300 K": 43, "600 K": 53, "900 K": 52}, "doping_at_that_power_factor_per_cm3": {"300 K": 1e+21, "600 K": 1e+21, "900 K": 1e+21}, "seebeck_coefficient_at_that_power_factor_microvolt_per_K": {"300 K": 172, "600 K": 213, "900 K": 240}, "gap_of_these_bands_eV": 4.84}, "ground_state": {"method": "r²SCAN", "program": "dft", "energy_above_hull_meV_per_atom": 15, "magnetic_order": "none"}, "notes_on_the_results": {"notes": ["The bands have a gap of 4.84 eV, against a gap of 4.85 eV without spin–orbit coupling.", "Within 0.3 eV of their top, the valence bands have maxima at Γ (one valley), at the zone-boundary point k = (0.5, 0.5, 0) (one valley, shared by 2 bands, 0.04 eV lower), at a point near k = (0.39, 0.28, −0.11) (4 valleys, 0.23 eV lower), at the zone-boundary point k = (0.5, 0, 0) (one valley, 0.24 eV lower) and further off at other points. Here k is in the reciprocal axes of the conventional cell. Valleys with a barrier of under 15 meV between them count as one.", "The values without an axis are for grains of all orientations side by side. In so low a symmetry the axes are the conductivity's principal ones, which are found anew at each doping and temperature. It can conduct under 5% as well along the third as it does at best, so the coefficient there is of little use.", "The highest power factor is sought among the dopings of 10¹⁷ to 10²¹ per cm³ that give the coefficient the carriers' own sign, and leave the Fermi level within 0.5 eV of the gap. At 300, 600 and 900 K it is still rising at one of those limits.", "The remaining notes are on the crystal's structure and ground state.", "The crystal lies 15 meV per atom above another structure of this formula, one built by analogy with a form of LiDyO₂, in space group Pnma."]}, "run_times": {"this_property": ["r²SCAN+SOC single point with band energies, 3 runs (16 atoms, 48 k-points): from 12 s (bands at 64 k-points) to 95 s (bands at 246 k-points) on 16 vCPUs, summing to 2.2 min.", "BoltzTraP2, band interpolation and Boltzmann transport (16 atoms, 14 bands, 438 irreducible k-points): 7 s on 4 vCPUs (AMD EPYC).", "BoltzTraP2, band interpolation and search for valleys (16 atoms, 14 bands, 438 irreducible k-points): 4 s on 4 vCPUs (AMD EPYC).", "Together these used 36 vCPU-minutes."]}}